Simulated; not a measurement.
{"formula": "NaCaNi", "space_group": "P-3m1", "property": "Bader charges", "method": {"name": "r²SCAN, with Bader's analysis of the density", "program": "our DFT code", "known_error": "In our tests on over 100 crystals, our DFT code's and VASP's mean charges of an element differed by 0.01 e in the median, and by about 0.3 e at most, in perchlorates, where our DFT code's match a calculation with all the electrons."}, "notes": ["A Bader charge is not an oxidation state: in a salt it's usually smaller, and in an alloy it also counts how the atoms share the space.", "Our own script averages the atoms' charges, and gives any maximum of the density on a bond between two like atoms of a non-metal or metalloid to those atoms.", "Electrons between the atoms, as in an electride, count as an atom's unless the density has a maximum there."], "caution": "The crystal's structure or ground state is in some doubt; see the notes after the results.", "values": {"mean_charges_e": {"Na": 0.31, "Ca": 0.84, "Ni": -1.15}, "mean_basin_volumes_Å3": {"Na": 28.9, "Ca": 32.3, "Ni": 28.3}}, "structure": {"cell": {"a": 3.944, "c": 13.284}, "sites": [["Na", "2d", "1/3", "2/3", 0.1138], ["Ca", "2c", 0, 0, 0.3602], ["Ni", "2d", "1/3", "2/3", 0.4996]], "relaxed_in": "r²SCAN", "starting_structure": "a calculated one from the Alexandria database"}, "ground_state": {"method": "r²SCAN", "program": "our DFT code", "energy_above_hull_meV_per_atom": 6, "magnetic_order": "ferromagnetic", "kind_of_order_is_decided_in_this_method": false}, "notes_on_the_results": {"notes": ["The remaining notes are on the crystal's structure and ground state.", "The magnetic order is undecided, since the lowest states are too close to rank with confidence. DFT often gives a metal weak moments that the real one lacks, so this one's may not be real."]}, "run_times": {"this_property": ["Our DFT code, r²SCAN single point with Bader charges (6 atoms, 676 k-points, spin-polarised): 27 s on 4 vCPUs (AMD EPYC)."]}}